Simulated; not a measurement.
{"formula": "Ti4ZnPN2", "space_group": "P-6m2", "property": "orbital make-up of the electronic states", "method": {"name": "r²SCAN, with Löwdin's projections of the states", "program": "our DFT code", "known_error": "In our tests on 61 crystals, our DFT code and VASP agreed within 0.05 eV on a centre and 1 point on a share nine times in ten, but another choice of orbitals often changes a share by 10 to 60% of itself, and typically moves a centre by 0.1 eV, or by 0.3 for an early metal's d and 0.7 for a metal's p."}, "notes": ["Our DFT code projects the states on free atoms' orbitals, made orthogonal by Löwdin's method, and our own script averages over energy, so counts and shares are approximate.", "A shell's centre is the mean energy of the middle 80% of its filled states, over all its element's atoms, and its marks are the means around their 10% and 90% points. Its count includes its share of the bonds, so a formally empty shell has one too.", "What a shell has below the lowest energy that is counted, as in the 2s bands of N, O and F, is left out, so its count can be short.", "In our tests against measurement (in arXiv:1505.05245 and arXiv:2007.11150), r²SCAN put the d states of Zn and Cd 1.6 to 3.2 eV too high.", "Energies are from the Fermi level, and states are counted down to −12 eV, or −17 for Zn 3d. A shell may have gaps between its marks, so its centre is a mean and needn't be a level. Weight in a distant band can pull a mark far out, and the centre too.", "Densities of states are of both spins, and are converged to about 5%, except beside narrow peaks and in dips. Those at the Fermi level are averaged over about 0.1 eV, so beside a steep edge they take in its tail.", "The rest of the states lies in shells that aren't named, such as most elements' outer s, or in no orbital, as between the atoms. Most metals' empty p shells aren't projected on, so their neighbours' counts and shares take in part of that weight."], "values": {"filled_shells": {"Ti 3d": {"electrons_per_atom": 2.8, "centre_eV": -2.61, "lower_mark_eV": -6.1, "upper_mark_eV": -0.4}, "Zn 3d": {"electrons_per_atom": 9.9, "centre_eV": -6.83, "lower_mark_eV": -7.1, "upper_mark_eV": -6.6}, "P 3p": {"electrons_per_atom": 3.7, "centre_eV": -3.78, "lower_mark_eV": -6.2, "upper_mark_eV": -1.1}, "N 2p": {"electrons_per_atom": 4.2, "centre_eV": -5.42, "lower_mark_eV": -6.6, "upper_mark_eV": -4.4}}, "states_at_the_fermi_level_per_eV_per_atom": 0.38, "mean_states_per_eV_per_atom_in_ranges_from_the_fermi_level": {"−1.5 to 0 eV": 0.61, "−0.3 to 0 eV": 0.39, "0 to 0.3 eV": 0.3, "0 to 1.5 eV": 0.51}, "shares_at_the_fermi_level_percent": {"Ti 3d": 84, "P 3p": 3, "N 2p": 3, "Zn 3d": 1, "the rest": 10}, "states_at_the_fermi_level_per_eV_per_atom_of_its_element": {"Ti 3d": 0.64, "Zn 3d": 0.02, "P 3p": 0.084, "N 2p": 0.041}}, "structure": {"cell": {"a": 3.077, "c": 12.289}, "sites": [["Ti", "2g", 0, 0, 0.36], ["Ti", "2h", "1/3", "2/3", 0.1772], ["Zn", "1a", 0, 0, 0], ["P", "1d", "1/3", "2/3", 0.5], ["N", "2i", "2/3", "1/3", 0.2642]], "relaxed_in": "r²SCAN", "starting_structure": "a calculated one from the Open Quantum Materials Database"}, "ground_state": {"method": "r²SCAN", "program": "our DFT code", "energy_above_hull_meV_per_atom": 109, "magnetic_order": "none"}, "notes_on_the_results": {"notes": ["Within 1.5 eV of the Fermi level the density of states, per eV and atom and averaged over about 0.1 eV, is highest (1.12) at −1.15 eV. It stays above half of that from −1.33 to −0.88 eV. Within 1.5 eV of the Fermi level it is lowest (0.28) at +0.15 eV."]}, "run_times": {"this_property": ["Our DFT code, r²SCAN single point with density of states (8 atoms, 507 k-points, 3,750-point k-mesh for the density of states): 71 s on 4 vCPUs (Intel Xeon)."]}}